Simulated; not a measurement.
{"formula": "SnIrO4", "space_group": "Cmmm", "property": "electric field gradients and quadrupole couplings", "method": {"name": "r²SCAN", "program": "dft", "known_error": "These runs use the DFT code's usual PAW data, as the ground state did."}, "notes": ["The gradients are for atoms at rest. Vzz is the tensor's principal value of largest size. A coupling is the size of eQVzz/h, for the isotope's tabulated quadrupole moment Q (Stone, IAEA, INDC(NDS)-0833, 2021). A site's number counts its element's sites in the structure's order.", "Spin–orbit coupling is left out, which can move the gradients at and beside Sn and Ir. In our tests it moved some heavy elements' by next to nothing, and Bi's in Bi₂Se₃ by over half.", "The gradients are those of the magnetic state, whose order, uneven filling of the orbitals or slight distortion can give a site a gradient or an asymmetry that the structure's symmetry forbids. Where it makes a site's atoms differ, the largest is given. An NQR line leaves out the hyperfine field of that order, which would split it.", "The gradient at Ir depends on how its open d shell is filled, which spin–orbit coupling, left out here, can change. In our tests on four salts of Fe with nearly degenerate d orbitals, the splittings were mostly 1.6 to 3 times too large.", "The remaining notes are on the crystal's structure and ground state.", "Without a U, r²SCAN can turn an insulating oxide or halide with moments into a metal.", "The magnetic orders were compared without spin–orbit coupling, which is strong on Ir, and can change which is lowest.", "r²SCAN can give a metal moments that are too large, or that the real one lacks, and can choose the wrong order."], "caution": "Some of these results are doubtful; see the notes after them.", "structure": {"cell": {"a": 6.562, "b": 6.565, "c": 3.196}, "sites": [["Sn", "2a", 0, 0, 0], ["Ir", "2c", 0.5, 0, 0.5], ["O", "4h", 0.1966, 0, 0.5], ["O", "4i", 0, 0.3161, 0]], "relaxed_in": "r²SCAN", "starting_structure": "a calculated one from the Open Quantum Materials Database"}, "values": {"sites": {"Sn": {"Vzz_1e21_V_per_m2": -5.91, "asymmetry": 0.54}, "Ir": {"Vzz_1e21_V_per_m2": -15.1, "asymmetry": 0.14, "Vzz_axis": "along c", "isotope": "191Ir", "quadrupole_coupling_size_MHz": 298, "highest_NQR_line_MHz": 150}, "O1": {"Vzz_1e21_V_per_m2": -11.0, "asymmetry": 0.42, "isotope": "17O", "quadrupole_coupling_size_MHz": 6.82, "highest_NQR_line_MHz": 1.98}, "O2": {"Vzz_1e21_V_per_m2": -9.16, "asymmetry": 0.14, "isotope": "17O", "quadrupole_coupling_size_MHz": 5.67, "highest_NQR_line_MHz": 1.69}}}, "ground_state": {"method": "r²SCAN", "program": "dft", "energy_above_hull_meV_per_atom": 94, "magnetic_order": "antiferromagnetic"}, "notes_on_the_results": {"notes": ["By Löwdin's projections in the DFT code, Ir's d orbitals hold 6.99 electrons, and dxy + dx²−y² − (dxz + dyz)/2 − dz² is +0.04, with z along the axis of Vzz. These counts move charge from anions to cations, so they compare only between sites with like neighbours, and to about 0.03 electron. A positive imbalance makes Vzz more positive, but uneven p orbitals, which aren't counted, often outweigh it.", "The gradient at Ir is less sure than the known error says.", "At Sn, O1 and O2, a coarser mesh of k-points may change the gradient by up to a quarter, or by 0.04 × 10²¹ V/m² where it is small.", "The remaining notes are on the crystal's structure and ground state.", "The crystal's relaxation began in space group P2/m with 6 atoms in the primitive cell, and ended within 0.03 Å of the higher symmetry of space group Cmmm."]}, "run_times": {"this_property": ["r²SCAN single point with electric field gradients (12 atoms, 1,300 k-points, spin-polarised): 64 s on 16 vCPUs (Intel Xeon).", "r²SCAN single point with electric field gradients on a coarser k-mesh as a check (12 atoms, 640 k-points, spin-polarised): 61 s on 4 vCPUs (Intel Xeon).", "r²SCAN single point (12 atoms, 640 k-points, spin-polarised): 26 s on 16 vCPUs (AMD EPYC).", "Together these used 28 vCPU-minutes."]}}